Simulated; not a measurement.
{"material": "amorphous Hf₃₆Nb₂₉Y₂₉Si₆ oxide", "nominal_atomic_percent": {"Hf": 12.0, "Nb": 9.67, "O": 66.67, "Si": 2.0, "Y": 9.67}, "how_its_cells_were_made": "The learned potential PET-MAD-S 1.6 cooled 6 melts of about 100 atoms (starting temperature 4300 to 4500 K) at 95 to 99 K/ps, with its pressure corrected to DFT's, to 45% of their starting temperature, and then to 300 K in a few ps. VASP, in r²SCAN+rVV10 without spin, then relaxed each glass's atoms and volume at 0 K. Springs kept the hot anions from pairing. So fast a quench leaves more disorder than a real glass has, and the composition may really crystallise or unmix.", "cell": "Number 4 of 6. One cell's values scatter about the glass's.", "atoms_in_the_cell": {"Hf": 12, "Nb": 10, "O": 68, "Si": 2, "Y": 10}, "structure": {"method": "A learned potential's quench, last relaxed in r²SCAN+rVV10 by our DFT code.", "cubic_cell_side_angstrom": 10.915, "positions_angstrom": {"Hf": [[0.93, 8.44, 0.22], [8.74, 6.49, 1.09], [9.21, 0.4, 8.38], [3.54, 2.7, 2.91], [8.39, 3.39, 10.15], [1.42, 10.04, 3.46], [6.39, 1.41, 7.18], [8.31, 4.3, 7.2], [0.43, 7.03, 5.43], [3.96, 10.64, 1.58], [8.96, 8.04, 8.64], [3.89, 9.65, 8.78]], "Nb": [[3.92, 7.31, 0.08], [5.63, 4.72, 0.58], [10.19, 0.8, 0.82], [7.49, 7.2, 5.56], [3.57, 8.14, 5.93], [1.04, 10.29, 7.05], [10.9, 5.5, 8.84], [4.7, 1.56, 10.22], [3.37, 3.52, 6.42], [2.72, 5.66, 3.63]], "O": [[7.29, 7.9, 7.39], [6.1, 2.9, 10.65], [9.46, 4.08, 5.33], [8.22, 0.3, 6.56], [10.85, 1.12, 7.3], [6.86, 5.55, 6.37], [5.87, 0.32, 0.64], [10.62, 3.02, 3.32], [0.63, 5.83, 7.14], [6.91, 6.34, 3.95], [9.47, 5.2, 2.61], [5.32, 10.35, 3.1], [4.45, 2.0, 6.62], [3.61, 10.81, 10.46], [2.25, 6.79, 0.73], [9.32, 6.98, 5.48], [1.41, 8.49, 6.52], [2.38, 4.28, 2.29], [2.82, 0.7, 3.05], [9.12, 6.11, 8.0], [10.77, 0.07, 2.55], [3.11, 9.25, 4.36], [8.78, 2.31, 0.97], [3.91, 1.86, 1.12], [8.06, 7.4, 10.3], [7.47, 4.82, 0.71], [1.67, 3.21, 7.14], [5.23, 2.12, 3.81], [4.29, 4.81, 7.28], [10.31, 7.76, 1.39], [10.87, 10.2, 10.77], [7.84, 3.29, 3.39], [2.58, 6.56, 5.45], [7.73, 9.05, 4.75], [0.85, 5.93, 3.79], [0.1, 8.69, 4.15], [9.95, 1.55, 9.83], [3.49, 10.02, 6.76], [5.27, 8.32, 9.67], [4.49, 5.61, 10.09], [3.7, 6.98, 2.99], [8.19, 0.4, 3.9], [5.51, 6.52, 1.2], [2.66, 8.46, 9.91], [4.65, 8.76, 1.15], [6.98, 3.02, 6.23], [2.47, 2.59, 4.75], [6.05, 0.0, 5.7], [10.85, 7.35, 9.54], [9.84, 3.74, 8.46], [3.95, 7.72, 7.7], [1.15, 4.41, 9.85], [1.93, 10.87, 8.54], [5.34, 0.41, 8.69], [7.63, 8.08, 1.93], [9.74, 5.02, 10.75], [3.95, 4.48, 4.61], [7.18, 4.56, 8.89], [1.27, 0.21, 5.31], [10.24, 9.54, 7.71], [8.49, 10.67, 1.25], [3.42, 2.48, 9.35], [8.17, 9.87, 9.27], [5.08, 4.08, 2.21], [0.72, 2.1, 0.7], [2.07, 9.47, 1.64], [7.79, 1.94, 8.57], [5.34, 7.87, 5.36]], "Si": [[7.55, 10.62, 5.19], [9.31, 3.94, 3.67]], "Y": [[0.36, 4.15, 1.34], [1.16, 2.26, 9.18], [6.2, 4.2, 4.47], [5.69, 6.31, 8.25], [7.05, 1.38, 2.28], [4.05, 0.37, 4.91], [0.41, 2.35, 5.41], [9.2, 9.33, 2.9], [6.92, 9.33, 0.09], [5.64, 8.07, 3.05]]}}, "density": {"method": "The volume that VASP's r²SCAN+rVV10 gave after the learned potential's quench.", "known_error": "It was 4% from the measured density (root mean square) in 45 oxide glasses and dense films.", "g_per_cm3": 6.52}, "thermal_conductivity": {"method": "Calculated by the harmonic theory of Allen and Feldman, in r²SCAN+rVV10 without spin, by our plane-wave PAW DFT code. That relaxed the cell's atoms again at its volume, to 0.003 eV/Å, and found its force constants by perturbation theory, at 500 eV and Γ. They were interpolated to 4×4×4 wavevectors, with the long-ranged forces of the Born charges. A mode's diffusivity sums its couplings to the others by the heat flux, and we gave that sum's delta function a Gaussian's standard deviation of 1.1 meV, which is four spacings of the lower half of the modes. The modes have Bose–Einstein statistics, and the structure is frozen at every temperature. Anharmonicity, the long free paths of sound waves, any electrons' heat and a film's interfaces are left out.", "known_error": "It usually reads low, and it failed its check on films. For about 55 bulk oxide glasses at room temperature, it gave a median 0.8 of the measured value, and 0.65 to 1.1 for eight in ten. About a quarter of those were measured as diffusivities, which we multiplied by our own heat capacities. For 19 oxide and nitride films the median was 0.8 too, but that range was 0.5 to 1.6, and it predicted the changes between one laboratory's films no better than assuming none. In–Zn and In–Ga–Zn oxides read 0.45 to 0.75, and no oxide of Hf or Zr could be checked. Other temperatures are nearly unchecked, and the cold values can be much lower still, as Si₃N₄'s was at 100 K.", "at_300_k_w_per_m_k": 0.816, "along_x_y_and_z_at_300_k_w_per_m_k": [0.772, 0.819, 0.858], "by_temperature_w_per_m_k": {"100 K": 0.409, "150 K": 0.566, "200 K": 0.679, "250 K": 0.759, "300 K": 0.816, "400 K": 0.887, "500 K": 0.927, "600 K": 0.95}}, "dielectric_response": {"method": "Perturbation theory in r²SCAN+rVV10 by our DFT code, on a shifted 2×2×2 mesh, with the ions' part from the harmonic modes at Γ. One soft mode can dominate that part in a cell.", "known_error": "These weren't themselves checked against measurements. In 356 oxide cells both constants were a median 2% above those of a method in VASP, whose static constant erred by about 25% against measured oxides. That one was 1.6 to 1.8 times too high for five of nine films with much La or Zr, and only 0.4 to 0.6 of the four highest measured constants, those of Nb₂O₅, SrTa₂O₆, LaLuO₃ and a bismuth borate.", "electronic_dielectric_constant": 4.33, "static_dielectric_constant": 20.4, "mean_born_charges_e": {"Hf": 5.19, "Nb": 5.65, "O": -2.44, "Si": 3.5, "Y": 4.0}}, "run_times": ["r²SCAN+rVV10 relaxation, perturbation theory with a field and Allen–Feldman sums in our DFT code (102 atoms): 774 s on 16 vCPUs (AMD EPYC)."]}